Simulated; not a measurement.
{"formula": "Cs2SrGeCl6", "space_group": "Fm-3m", "property": "orbital make-up of the electronic states", "method": {"name": "r²SCAN+rVV10, with Löwdin's projections of the states", "program": "our DFT code", "known_error": "In our tests on 61 crystals, our DFT code and VASP agreed within 0.05 eV on a centre and 1 point on a share nine times in ten, but another choice of orbitals often changes a share by 10 to 60% of itself, and typically moves a centre by 0.1 eV, or by 0.3 for an early metal's d and 0.7 for a metal's p."}, "notes": ["Our DFT code projects the states on free atoms' orbitals, made orthogonal by Löwdin's method, and our own script averages over energy, so counts and shares are approximate.", "A shell's centre is the mean energy of the middle 80% of its filled states, over all its element's atoms, and its marks are the means around their 10% and 90% points. Its count includes its share of the bonds, so a formally empty shell has one too.", "Energies are from the valence-band top, and states are counted down to −17 eV. A shell may have gaps between its marks, so its centre is a mean and needn't be a level. Weight in a distant band can pull a mark far out, and the centre too.", "The shares of the highest filled and the lowest empty state are means over any states that are degenerate with them. Those within 0.3 eV can differ, since a flatter band nearby can outweigh that state.", "The rest of the states lies in shells that aren't named, such as most elements' outer s, or in no orbital, as between the atoms. Most metals' empty p shells aren't projected on, so their neighbours' counts and shares take in part of that weight.", "The empty d shell of Sr is projected on for the shares, and not for the counts.", "The empty d shell of Cs isn't projected on, so the other atoms' shares take in part of that weight.", "The d shell of Sr is wide enough to take in part of the neighbours' states, so its weight in the filled states can be too high.", "These states are calculated without spin–orbit coupling, which would split Cs 5p.", "The remaining notes are on the crystal's structure and ground state.", "The gap of a halide in r²SCAN+rVV10 is typically 25 to 35% too narrow, by our tests."], "values": {"filled_shells": {"Cs 5p": {"electrons_per_atom": 6.0, "centre_eV": -7.34, "lower_mark_eV": -7.4, "upper_mark_eV": -7.3}, "Ge 4s": {"electrons_per_atom": 2.0, "centre_eV": -5.36, "lower_mark_eV": -9.3, "upper_mark_eV": -0.2}, "Ge 4p": {"electrons_per_atom": 1.5, "centre_eV": null, "lower_mark_eV": null, "upper_mark_eV": -3.5}, "Cl 3p": {"electrons_per_atom": 5.7, "centre_eV": -2.29, "lower_mark_eV": -3.7, "upper_mark_eV": -1.5}}, "shares_within_0.3_eV_of_the_valence_band_top_percent": {"Cl 3p": 63, "Ge 4s": 30, "Sr 4d": 3, "the rest": 5}, "shares_within_0.3_eV_of_the_conduction_band_bottom_percent": {"Ge 4p": 59, "Cl 3p": 9, "Sr 4d": 7, "the rest": 24}, "shares_of_the_highest_filled_state_percent": {"Cl 3p": 66, "Ge 4s": 31, "the rest": 3}, "shares_of_the_lowest_empty_state_percent": {"Ge 4p": 59, "Sr 4d": 7, "Cl 3p": 6, "the rest": 28}}, "structure": {"cell": {"a": 10.882}, "sites": [["Cs", "8c", 0.25, 0.25, 0.25], ["Sr", "4a", 0, 0, 0], ["Ge", "4b", 0.5, 0.5, 0.5], ["Cl", "24e", 0.2583, 0, 0]], "relaxed_in": "r²SCAN+rVV10", "starting_structure": "a calculated one from the Alexandria database"}, "ground_state": {"method": "r²SCAN+rVV10", "program": "our DFT code", "energy_above_hull_meV_per_atom": 46, "magnetic_order": "none"}, "notes_on_the_results": {"notes": ["Part of Ge 4p lies far down, among the s bands, which pull its lower mark down to −14.5 eV, and can pull its centre too, which comes out at −5.45 eV, so neither is given as a value.", "The highest energy at which Cs 5p holds most of the states is −7.25 eV, with no empty range between that and the next filled states."]}, "run_times": {"this_property": ["Our DFT code, r²SCAN+rVV10 single point with density of states, 2 runs (10 atoms, 4×4×4 k-mesh, 9×9×9 k-mesh for the density of states): 9 to 19 s each on 16 vCPUs (Intel Xeon).", "Of these, the runs added for the analysis of the shells (methods run: r²SCAN+rVV10) used 5.1 vCPU-minutes.", "Of these, the runs added for the analysis of the band edges (methods run: r²SCAN+rVV10) used 2.4 vCPU-minutes.", "A calculation may also rest on runs that weren't added for it."]}}